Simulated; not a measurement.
{"formula": "Ba2MgIn", "space_group": "Imm2", "property": "plasma frequency and Fermi velocity", "method": {"name": "r²SCAN", "program": "The DFT code and BoltzTraP2 26.3.1", "known_error": "In our tests on 28 metals, its plasma frequencies missed the measured ones by 13% in the median and were mostly too high, most of all in the magnets Fe and FeSn, at 1.7 and 2.6 times the measured."}, "notes": ["BoltzTraP2 interpolated the bands from 560 irreducible k-points. The sums over the Fermi surface are at 300 K, without spin–orbit coupling. The plasma frequency is Drude's, unscreened. All electrons are taken to have one mean free path λ, which isn't calculated. Correlations that make electrons heavier are left out.", "These are the figures of the magnetic order that is given, and can change much with that order."], "caution": "The crystal's structure or ground state is in some doubt; see the notes after the results.", "values": {"plasma_frequency_eV": 2.82, "rms_fermi_velocity_1e5_m_per_s": 4.76, "resistivity_times_mean_free_path_1e-16_ohm_m2": 31.9, "lowest_plasma_frequency_eV": 1.78, "highest_plasma_frequency_eV": 3.9, "resistivity_times_mean_free_path_along_best_axis_1e-16_ohm_m2": 19.0, "resistivity_times_mean_free_path_along_worst_axis_1e-16_ohm_m2": 64.6, "spin_polarisation_of_current_percent": -1}, "structure": {"cell": {"a": 4.181, "b": 6.03, "c": 12.359}, "sites": [["Ba", "2a", 0, 0, 0], ["Ba", "2b", 0, 0.5, 0.1908], ["Mg", "2a", 0, 0, 0.415], ["In", "2b", 0, 0.5, 0.7469]], "relaxed_in": "r²SCAN", "starting_structure": "a calculated one from the Alexandria database"}, "ground_state": {"method": "r²SCAN", "program": "dft", "energy_above_hull_meV_per_atom": 73, "magnetic_order": "ferrimagnetic"}, "notes_on_the_results": {"notes": ["The plasma frequency is 3.90 eV along a, 2.34 along c and 1.78 along b, with a root mean square of 2.82.", "The resistivity times λ is 19.0 × 10⁻¹⁶ Ω m² along a, 38.8 along c and 64.6 along b, with a harmonic mean of 31.9.", "The mean plasma frequency is 1.99 eV for the majority spin and 2.00 eV for the minority spin, which add in squares. In these sums the two spins have 0.32 and 0.21 states per eV and atom, with root-mean-square velocities of 4.30 and 5.40 × 10⁵ m/s. With one relaxation time, the current's spin polarisation is 1%, in favour of the minority spin.", "The remaining notes are on the crystal's structure and ground state.", "The crystal lies 73 meV per atom above another structure of this formula, one from Alexandria in space group Cmcm.", "DFT often gives a metal weak moments that the real one lacks, so this one's may not be real."]}, "run_times": {"this_property": ["r²SCAN single point with band energies, 5 runs (4 atoms, 1,536 k-points, spin-polarised): from 64 s (bands at 93 k-points) to 91 s (bands at 320 k-points) on 16 vCPUs (Intel Xeon), summing to 6.9 min.", "BoltzTraP2, band interpolation and Boltzmann transport, 3 runs (4 atoms, 7 bands): from 3 s (93 irreducible k-points) to 5 s (560 irreducible k-points) on 4 vCPUs (AMD EPYC), summing to 12 s.", "Together these used 1.8 vCPU-hours."]}}